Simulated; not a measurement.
{"property": "capture of carriers at a defect's level", "host": "crystalline InGaZnO₄, with Ga and Zn ordered in rows", "formula": "InGaZnO4", "space_group": "P2/m", "defect": "Al on a site of Zn next to a vacancy of Zn", "symbol": "Al_Zn–v_Zn", "level": "(0/-1)", "series": ["Capture at the levels of Al_Zn–v_Zn in crystalline InGaZnO₄, with Ga and Zn ordered in rows", "Capture at the (0/-1) level of Al_Zn in crystalline InGaZnO₄, with Ga and Zn ordered in rows, alone and with a neighbouring defect", "Capture at the (0/-1) level of v_Zn in crystalline InGaZnO₄, with Ga and Zn ordered in rows, alone and with a neighbouring defect"], "method": "Every value is calculated by DFT, and not measured, in our plane-wave PAW DFT code. Each is under its method's name: the screened hybrid HSE06; DD-r²SCAN, which is r²SCAN with a share of 1/ε∞ = 0.247 of unscreened exact exchange; the middle-range hybrid HISS; or plain r²SCAN, whose gap is too narrow. The cell has 168 sites, on r²SCAN's lattice, with one mean-value k-point and smooth cutoffs centred on 510 eV (HSE06 and HISS) and 540 eV (DD-r²SCAN and r²SCAN). Each charge's start came from a search of many sites, shapes and spins in r²SCAN and HSE06, on an earlier build. HSE06 relaxed those starts. To find two states that a downhill path joins, one charge's structure is then given the other charge and relaxed. Each method relaxed both states at those spins, and followed each along the line through the minima, with closed shells kept unpolarised. Lower electronic states were searched for at both minima's structures, and not at the other points. The points take a looser SCF tolerance than the default, which moved a test's energy by under 0.2 meV. Where the carrier leaves its orbital on the defect, the difference of the two curves is extended as a straight line. Levels have Kumagai and Oba's correction (Phys. Rev. B 89, 195205), and count from that method's own band edges. The ions beyond the cell are added, as a second vibration that a point charge displaces, to the relaxation energies, Huang–Rhys factors, light, barriers and cross-sections. Cross-sections follow Alkauskas, Yan and Van de Walle (Phys. Rev. B 90, 075202), on each method's anharmonic curves. All take HSE06's electron–phonon coupling with the bands within 26 meV of the edge, uncorrected for the cell's charge, and a point charge's Sommerfeld factor at HSE06's harmonic mean mass. That analysis is by our own code. There is no spin–orbit coupling, dispersion term, vibrational entropy or narrowing of the gap by vibrations.", "lab_check": {"result": "This kind missed most of the marks that were set before it was compared with measurements. Only its levels passed. The figures are HSE06's, mostly for Si, Ge and GaN, and no gate oxide or silicon nitride was checked.", "levels": "Passed in HSE06 and DD-r²SCAN, and missed in the other two. 55 of 57 were found, and missed by 0.13 eV on average (10% of the gap), and by up to 0.67. DD-r²SCAN's missed by 0.13, HISS's by 0.18 and r²SCAN's by 0.28. Differences within a host missed by 0.14 eV, which is 90% of their mean size, though those over 0.2 eV had the right sign in 93% of pairs. The only three in oxides (Ga₂O₃ and ZnO) were all about 0.4 eV too shallow (34 to 71% of their depth). HSE06's gaps of GaN and AlN are 8% too narrow, and the other hybrids' 5 to 16% too wide. Oxides' gaps may be further off.", "relaxation_energies": "Missed. 20 were too large by 0.17 eV on average (53% of the measured mean), as an offset and not a factor, and the other hybrids' were larger still. In GaN about 0.07 eV of that comes from how the measured ones are defined. Changes within a host were good to 28%, and those over 0.1 eV had the right sign in 96% of pairs. Ten phonon energies were 37% too low, largely as they leave out the ions beyond the cell.", "light": "Missed. All 16 energies were too low, by 0.45 eV on average (17%; DD-r²SCAN's missed by 12% and HISS's by 11%) and by up to 1.3 in ZnO, though changes over 0.2 eV within a host all had the right sign. Ten widths in GaN were within 11% on average, but their order was unreliable.", "cross_sections": "Missed badly. 30 of 44 got a value. The 16 that release under three times their relaxation energy were off by a median factor of 10, and by up to 10⁵. The other 14 were off by a median factor of about 6,000, and by up to 10¹⁰ or more, nearly all too low, as were all 7 at attractive centres.", "barriers": "Missed. The cross-sections' own had a value for only 11, which missed by 0.02 eV on average, or as much as their size. Of the 16 classical barriers on the curves, 8 were under 0.1 eV, and the rest were 0.12 to 2.3 eV. So a high barrier or a small cross-section here doesn't show that the real capture is slow."}, "known_error": "A random sample, of 69 levels of 25 defects, was repeated in HSE06 in a cell about twice as large, at one k-point. In gaps over 2 eV the levels moved by 0.3% of the gap on average, the relaxation energies by 1.5% of their mean and the barriers by 5% of theirs. In narrower gaps those were 1.3%, 7% and 27%, the last mostly in a few cases. Cross-sections typically moved under twofold, but at worst by over 10⁵ (in Ge). By the later, fuller set of those repeats, about one in nine distances between the minima, and one in seven Huang–Rhys factors, moved by 10% or more. Searching 26 crossings in all coordinates changed their barriers by about 20% of their mean, and lowered 5 by over 0.1 eV. In a small cell, VASP's HSE06 repeated 172 sums of the two relaxation energies to 0.3% of their mean in the wider gaps, and to 0.5% in the narrower. In one more it ended in another electronic state, and was 55% higher. A barrier that rests on an extended curve is rough. Searching 61 defects again, with three times the random moves, found a lower state at 7 of their 183 stable charges (4%).", "definitions": "Q is the mass-weighted distance along the straight line from the higher charge's minimum (x = 0) to the lower's (x = 1). A charge's relaxation energy is its energy at the other's structure above its own minimum. Its phonon energy is from the cell's curvature along Q about that minimum, and its Huang–Rhys factor counts the phonons in its relaxation. A barrier on the curves is the least classical energy at which the two states meet, with the carrier at its band's edge. Tunnelling or a crossing off the line can make a real activation energy far lower, and a repulsive centre's field adds to it. Marcus's is (released − λ)²/4λ, for the mean relaxation energy λ, where the two are within twofold. A capture is inverted if it releases more than the final charge's relaxation energy. Light's energies are vertical ones, between the level and that band's edge. They're given where they lie in the gap and both charges keep the carrier on the defect, and don't show that it glows. A width is at half height, for a Gaussian. It takes one vibration along the line for all those in the cell, and so is narrower than they would give wherever soft and stiff ones both take part. A cross-section is for direct capture by many phonons alone, into one final structure, and is the coefficient over √(3kT/m), with the density-of-states mass. It leaves out capture through excited or hydrogen-like states, other vibrations, Auger capture and light, so a real one can be far larger. The carrier is taken to be in its band, though many oxides trap holes by themselves. A host's atom between the sites, with an empty site beside it, has sometimes just swung aside by about 1 Å, with its bonds whole. A small v is a vacancy.", "notes_with_values_in_HSE06_unless_they_name_another_method": ["Some of these results are doubtful; see the notes after them."], "band_gap_eV": {"HSE06": 3.02, "DD-r²SCAN": 4.08, "HISS": 4.04, "r²SCAN": 1.79}, "level_above_valence_band_eV": {"HSE06": 0.84, "DD-r²SCAN": 1.51, "HISS": 1.4, "r²SCAN": 0.12}, "distance_between_the_minima_u½Å": {"HSE06": 3.67, "DD-r²SCAN": 3.91, "HISS": 3.98, "r²SCAN": 1.12}, "longest_move_of_an_atom_Å": {"HSE06": 0.25, "DD-r²SCAN": 0.26, "HISS": 0.27, "r²SCAN": 0.05}, "part_of_each_relaxation_energy_from_ions_beyond_the_cell_eV": 0.26, "states": [{"charge": 0, "net_spin_μB": 1, "structure_in_HSE06": "One Al lies on a 5-fold site of Zn, with 5 O at 1.81 to 1.98 Å. A 5-fold site of Zn is empty, 3.17 Å from the Al.", "relaxation_is_a_rough_one_from_an_extended_curve_in": "r²SCAN", "relaxation_energy_eV": {"HSE06": 0.83, "DD-r²SCAN": 1.09, "HISS": 1.2, "r²SCAN": 0.34}, "phonon_energy_meV": {"HSE06": 22, "DD-r²SCAN": 23, "HISS": 24, "r²SCAN": 22}, "Huang_Rhys_factor": {"HSE06": 29.0, "DD-r²SCAN": 40.0, "HISS": 43.0, "r²SCAN": 7.4}}, {"charge": -1, "net_spin_μB": 0, "structure_in_HSE06": "One Al lies on a 5-fold site of Zn, with 5 O at 1.82 to 1.98 Å. A 5-fold site of Zn is empty, 3.15 Å from the Al.", "relaxation_energy_eV": {"HSE06": 1.41, "DD-r²SCAN": 1.55, "HISS": 1.63, "r²SCAN": 0.42}, "phonon_energy_meV": {"HSE06": 32, "DD-r²SCAN": 33, "HISS": 33, "r²SCAN": 32}, "Huang_Rhys_factor": {"HSE06": 40.0, "DD-r²SCAN": 43.0, "HISS": 45.0, "r²SCAN": 8.5}}], "electron_capture": {"reaction": "Al_Zn–v_Zn(0) + e⁻ → Al_Zn–v_Zn(-1)", "centre": "neutral", "energy_released_eV": {"HSE06": 2.18, "DD-r²SCAN": 2.57, "HISS": 2.64, "r²SCAN": 1.67}, "Marcus's_barrier_eV": {"HSE06": 0.25, "DD-r²SCAN": 0.3, "HISS": 0.27, "r²SCAN": 1.1}, "emitted_light_eV": {"HSE06": 0.77, "DD-r²SCAN": 1.02, "HISS": 1.02, "r²SCAN": 1.25}, "its_width_at_0_K_eV": {"HSE06": 0.51, "DD-r²SCAN": 0.51, "HISS": 0.52, "r²SCAN": 0.38}, "absorbed_light_that_frees_the_carrier_eV": {"HSE06": 3.01, "DD-r²SCAN": 3.67, "HISS": 3.85}, "direct_multiphonon_cross_section_at_300_K_cm²": {"HSE06": 8.2e-18, "DD-r²SCAN": 1.1e-18, "HISS": 1.2e-18, "r²SCAN": 4.5e-22}, "its_range_among_the_hybrids_in_decades": 0.9, "in_HSE06": {"coupling_eV_per_u½Å": 0.014, "coupling_taken_at": "Al_Zn–v_Zn(0)", "Sommerfeld_factor_at_300_K": 1.0, "coefficient_at_300_K_cm³_per_s": 1.9e-10, "cross_section_cm²": {"150 K": 2.5e-18, "450 K": 1.6e-17}, "its_activation_energy_near_300_K_eV": 0.05}}, "hole_capture": {"reaction": "Al_Zn–v_Zn(-1) + h⁺ → Al_Zn–v_Zn(0)", "centre": "attractive", "energy_released_eV": {"HSE06": 0.84, "DD-r²SCAN": 1.51, "HISS": 1.4, "r²SCAN": 0.12}, "barrier_rests_on_an_extended_curve_in": "HSE06, DD-r²SCAN, HISS and r²SCAN", "barrier_on_the_curves_eV": {"HSE06": 0.01, "DD-r²SCAN": 0.02, "HISS": 0.0, "r²SCAN": 0.04}, "Marcus's_barrier_eV": {"HSE06": 0.02, "DD-r²SCAN": 0.01, "HISS": 0.0, "r²SCAN": 0.04}, "emitted_light_eV": {"DD-r²SCAN": 0.41, "HISS": 0.2}, "absorbed_light_that_frees_the_carrier_eV": {"HSE06": 2.25, "DD-r²SCAN": 3.06, "HISS": 3.03, "r²SCAN": 0.54}, "doubts_on_the_cross_section": "A value over 2.1e-14 cm² passes what s-wave scattering allows at 300 K, so it only shows that the capture is very fast.", "direct_multiphonon_cross_section_at_300_K_cm²": {"HSE06": 1.1e-13, "DD-r²SCAN": 8.1e-14, "HISS": 1.3e-13, "r²SCAN": 4.5e-15}, "its_range_among_the_hybrids_in_decades": 0.2, "in_HSE06": {"coupling_eV_per_u½Å": 0.011, "coupling_taken_at": "Al_Zn–v_Zn(0)", "Sommerfeld_factor_at_300_K": 18.0, "coefficient_at_300_K_cm³_per_s": 8.8e-07, "cross_section_cm²": {"150 K": 2.5e-13, "450 K": 6.4e-14}, "its_activation_energy_near_300_K_eV": -0.03}}, "agreement_between_methods": {"the_level_lies": {"in the gap's lower half": "HSE06, DD-r²SCAN, HISS and r²SCAN"}, "the_lower_barrier_on_the_curves_is": {"the hole's": "HSE06, DD-r²SCAN, HISS and r²SCAN"}, "the_electron's_capture_is": {"inverted": "HSE06, DD-r²SCAN, HISS and r²SCAN"}, "the_hole's_capture_is": {"inverted": "HSE06, DD-r²SCAN and HISS", "not inverted": "r²SCAN"}, "range_of_λ_among_the_hybrids_as_percent_of_its_mean": 23}, "atoms_in_HSE06": {"orbital_that_takes_the_carrier": "By Löwdin's projections at x = 0.5 and one k-point, which can make like atoms differ, it has 67% on O6 (mostly p), 10% on O9 (mostly p) and 6% on O7 (mostly p), and 3% on the half of the atoms that is furthest from the defect.", "bonds_and_near_distances_that_change_most_Å_from_0_to_-1": ["Ga1–O6 2.358 → 1.953", "O6–O7 3.100 → 3.281", "O10–Ga1 1.876 → 2.012", "O9–Zn2 2.035 → 1.951", "O6–Zn1 2.001 → 1.919", "Ga2–O6 1.897 → 1.823", "Zn3–O9 2.035 → 1.964", "O6–O3 2.947 → 2.878", "O8–O6 3.392 → 3.446"], "shortest_distances_between_a_vacancy's_neighbours_Å": ["O–O 2.81 → 2.82 (2.92 in the perfect crystal)", "O–O 2.86 → 2.87 (2.72 in the perfect crystal)", "O–O 2.95 → 2.88 (2.72 in the perfect crystal)", "O–O 3.10 → 3.28 (3.07 in the perfect crystal)", "O–O 3.27 → 3.29 (3.07 in the perfect crystal)", "O–O 3.34 → 3.33 (2.97 in the perfect crystal)"], "columns": "atom | place at x = 0, in Å from the defect's middle | move to x = 1, in Å | moments at x = 0 and 1, in μB | Bader charges likewise", "nearest_atoms": ["Al1 | 0.84 0.48 -1.26 | -0.01 -0.01 0.01 | 0.00 0.00 | 2.58 2.58", "O1 | 2.42 -0.40 -1.22 | 0.00 -0.01 0.01 | 0.00 0.00 | -1.48 -1.48", "O2 | 0.86 2.29 -1.21 | 0.00 0.00 0.01 | 0.00 0.00 | -1.48 -1.48", "O3 | -0.77 -0.42 -1.20 | 0.01 -0.02 -0.02 | 0.00 0.00 | -1.45 -1.47", "O4 | 0.79 0.45 -3.19 | 0.02 0.01 0.01 | 0.00 0.00 | -1.42 -1.42", "O5 | 1.02 0.59 0.71 | 0.01 0.00 0.00 | 0.00 0.00 | -1.40 -1.40", "O6 | -2.61 0.44 0.93 | -0.01 0.03 -0.16 | 0.79 0.00 | -0.79 -1.31", "O7 | -0.81 -0.43 3.31 | 0.04 -0.01 0.02 | 0.03 0.00 | -1.25 -1.26", "O8 | -0.90 -2.49 0.77 | 0.01 -0.02 0.00 | 0.00 0.00 | -1.31 -1.31", "Ga1 | -2.42 0.44 -1.42 | -0.06 0.00 0.24 | 0.01 0.00 | 1.98 2.00", "Zn1 | -2.45 2.40 1.28 | 0.00 -0.08 -0.03 | 0.01 0.00 | 1.36 1.35", "Ga2 | -4.20 -0.55 1.22 | 0.07 0.06 -0.08 | 0.01 0.00 | 1.99 1.98", "O9 | -4.01 -0.42 -0.94 | -0.12 -0.09 -0.13 | 0.09 0.00 | -1.29 -1.34", "O10 | -2.51 0.46 -3.29 | -0.01 0.00 0.10 | 0.00 0.00 | -1.34 -1.33", "Zn2 | -4.18 -2.40 -1.38 | -0.02 -0.03 -0.02 | 0.01 0.00 | 1.35 1.35", "Zn3 | -5.80 0.44 -1.37 | -0.02 0.00 -0.01 | 0.00 0.00 | 1.36 1.35"]}, "curves_in_HSE06": {"columns": "x | Q in u½Å | the cell's energy in eV above its own minimum, of Al_Zn–v_Zn(0) | of Al_Zn–v_Zn(-1). Brackets mark a point that the curve leaves out, as one charge's electrons are changing their state there or before it, and a dash one that wasn't obtained.", "points": ["-1.69 | -6.19 | 2.613 | (6.261)", "-1.26 | -4.63 | 1.414 | 4.655", "-0.84 | -3.10 | 0.613 | 3.290", "-0.42 | -1.55 | 0.149 | 2.114", "0.00 | 0.00 | 0.000 | 1.151", "0.25 | 0.92 | 0.049 | 0.693", "0.50 | 1.83 | 0.191 | 0.333", "0.75 | 2.75 | 0.399 | 0.091", "1.00 | 3.67 | (0.569) | 0.000", "1.32 | 4.84 | (0.829) | 0.186", "1.56 | 5.71 | (1.308) | 0.644", "1.78 | 6.55 | – | 1.452", "2.00 | 7.33 | – | 2.664"]}, "host_crystal": {"primitive_cell_Å": ["6.6346 0.0248 0.0275", "-1.6479 2.8543 0.0000", "1.6985 0.9806 8.6074"], "supercell_matrix": [[-2, -3, 1], [0, 3, -1], [-1, -3, -1]], "nearest_image_Å": 13.2, "means_over_directions_in_r²SCAN": {"optical_permittivity": 4.05, "static_permittivity": 11.9, "mean_longitudinal_optical_phonon_meV": 70}, "masses_of_one_band_and_valley_in_HSE06": {"electron": {"density_of_states": 0.25, "harmonic_mean": 0.25}, "hole": {"density_of_states": 2.1, "harmonic_mean": 1.7}}}, "notes_on_the_results": {"notes_with_values_in_HSE06_unless_they_name_another_method": ["Al_Zn–v_Zn(0) is never the lowest charge (a negative U), by at least 0.12 eV: +2 and -1 are equal at 0.96 eV from the valence band's edge.", "In HSE06, DD-r²SCAN and HISS the carrier changes its orbital on the defect between the minima. The curves keep to one orbital, so barriers beyond that change are less sure."]}, "run_times": ["HSE06 relaxation and search for lower electronic states in our DFT code, 3 runs (167 atoms): 23 to 32 s each on one H100.", "HSE06 in our DFT code: both charges' relaxations, the points of both curves, and the searches for lower electronic states (167 atoms): 230 s on one H100.", "HSE06 relaxation of the perfect supercell, and band edges in the primitive cell, in our DFT code (168 atoms): 20 s on one H200.", "HSE06 electron–phonon couplings with the band edges in our DFT code (167 atoms): 169 s on one H100.", "DD-r²SCAN in our DFT code: both charges' relaxations, the points of both curves, and the searches for lower electronic states (167 atoms): 347 s on one H100.", "DD-r²SCAN relaxation of the perfect supercell, and band edges in the primitive cell, in our DFT code (168 atoms): 27 s on one H200.", "HISS in our DFT code: both charges' relaxations, the points of both curves, and the searches for lower electronic states (167 atoms): 342 s on one H100.", "HISS relaxation of the perfect supercell, and band edges in the primitive cell, in our DFT code (168 atoms): 41 s on one H200.", "r²SCAN in our DFT code: both charges' relaxations, the points of both curves, and the searches for lower electronic states (167 atoms): 1,327 s on 32 vCPUs (AMD EPYC 9755).", "r²SCAN relaxation of the perfect supercell, and band edges in the primitive cell, in our DFT code (168 atoms): 18 s on 32 vCPUs (AMD EPYC)."]}